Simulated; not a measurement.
{"formula": "CaZn3Al2", "space_group": "Cmcm", "property": "relaxed structure and formation energy", "method": {"name": "r²SCAN", "program": "dft", "known_error": "On alloys and other crystals with few anions or none in our tests, it missed measured formation enthalpies by 0.05 eV per atom and volumes by 1.5% on average. Its competing phases and elements may have used any of our builds. Put on one zero, their energies agreed within 0.13 meV per atom in nine of ten, but about one magnetic run in fifty ended in another state."}, "notes": ["The hull is built from a list of measured and predicted phases of these elements, in the same method. Most of those were relaxed by a learned potential and then loosely by DFT, which in a few left the potential's cell as it was.", "The states at the Fermi level are averaged over about 0.1 eV.", "A label such as Zn1 counts that element's sites, in the structure's order.", "The formation energy is relative to fcc Ca, hcp Zn and fcc Al.", "Our list of phases has no other structure of this formula, so none was compared."], "values": {"formation_energy_eV_per_atom": -0.219, "energy_above_hull_meV_per_atom": 78, "cohesive_energy_eV_per_atom": 2.5, "band_gap_eV": 0.0, "states_at_fermi_level_per_eV_per_atom": 0.22, "unenhanced_sommerfeld_coefficient_mJ_per_K2_per_mol_of_atoms": 0.51, "density_g_per_cm3": 4.35, "volume_Å3_per_atom": 18.46, "magnetic_order": "none", "dimensions_of_bonding": 3, "is_polar": false, "nearest_neighbours_Å": {"Zn–Zn": 2.45, "Zn–Al": 2.54, "Ca–Zn": 3.14}, "neighbours": {"Ca": "11 Zn (5 at 3.14, 4 at 3.52 and 2 at 3.54 Å) and 4 Al at 3.39 Å", "Zn1": "4 Zn (2 at 2.45 and 2 at 2.89 Å), 4 Al at 2.58 Å and 1 Ca at 3.14 Å", "Zn2": "2 Zn at 2.45 and 2.99 Å, 4 Al (2 at 2.54 and 2 at 2.84 Å) and 4 Ca (2 at 3.14 and 2 at 3.52 Å) [2 more Zn at 3.40 Å]", "Al": "6 Zn (2 at 2.54, 2 at 2.58 and 2 at 2.84 Å), 2 Al at 2.74 Å and 2 Ca at 3.39 Å"}, "shortest_distances_of_other_pairs_Å": {"Ca–Ca": 3.99}, "lowest_mixture_of_other_formulas": [{"formula": "CaZn2Al2", "space_group": "I4/mmm", "share_of_atoms": 0.756, "formation_energy_eV_per_atom": -0.338, "structure_is_from": "the Materials Project"}, {"formula": "Ca4Zn51", "space_group": "R-3", "share_of_atoms": 0.213, "formation_energy_eV_per_atom": -0.196, "structure_is_from": "the Materials Project"}, {"formula": "Al", "share_of_atoms": 0.031}], "energy_above_that_mixture_meV_per_atom": 78}, "structure": {"cell": {"a": 9.768, "b": 8.266, "c": 5.486}, "sites": [["Ca", "4c", 0, 0.1754, 0.25], ["Zn", "4c", 0, 0.5549, 0.25], ["Zn", "8g", 0.153, 0.7901, 0.25], ["Al", "8e", 0.2807, 0, 0]], "relaxed_in": "r²SCAN", "before_relaxation": {"source": "a calculated one from the Alexandria database", "space_group": "Cmcm", "cell": {"a": 9.832, "b": 8.335, "c": 5.573}, "sites": [["Ca", "4c", 0, 0.1714, 0.25], ["Zn", "4c", 0, 0.5477, 0.25], ["Zn", "8g", 0.1481, 0.7923, 0.25], ["Al", "8e", 0.2791, 0, 0]]}}, "notes_on_the_results": {"notes": ["DFT reaches this structure both by itself and after a learned potential has taken the relaxation's first steps. No distortion of lower symmetry was looked for, except any that an order of spins or orbitals brings, so the crystal may be unstable against one.", "No lower state came from starting with parallel spins.", "Its electrons could fill whole bands, but these overlap the next by at least 1.70 eV."]}, "run_times": {"relaxation_and_ground_state": ["The learned potential PET-MAD, first guess at the structure, which DFT may not use (12 atoms): 13 s on 4 vCPUs (AMD EPYC).", "r²SCAN single point, 5 runs (12 atoms): from 11 s (48 k-points, spin-polarised) to 22 s (180 k-points, spin-polarised, light settings) on 4 vCPUs (AMD EPYC), summing to 76 s.", "r²SCAN single point (12 atoms, 420 k-points): 5 s on 16 vCPUs (AMD EPYC).", "r²SCAN relaxation, 3 runs (12 atoms): from 7 s (105 k-points, 5 steps) to 11 s (420 k-points, 4 steps) on 16 vCPUs (AMD EPYC), summing to 29 s.", "r²SCAN single point with band energies (12 atoms, 192 k-points, bands at 168 k-points): 8 s on 16 vCPUs (AMD EPYC).", "Together these used 17 vCPU-minutes."]}}